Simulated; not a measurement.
{"formula": "GaCrSnO6", "space_group": "P4_2nm", "property": "relaxed structure and formation energy", "method": {"name": "r²SCAN", "program": "dft", "known_error": "On oxides and halides in our tests, it missed measured formation enthalpies by 0.07 eV per atom and volumes by 1% on average. Its competing phases and elements may have used any of our builds. Put on one zero, their energies agreed within 0.13 meV per atom in nine of ten, but about one magnetic run in fifty ended in another state."}, "notes": ["A learned potential took the relaxation's first steps, and DFT finished it. No distortion of lower symmetry was looked for, except any that an order of spins or orbitals brings, so the crystal may be unstable against one.", "The values with spin–orbit coupling rest on a further run, with no atom moved and the spins started along c. All the others leave it out.", "The hull is built from a list of measured and predicted phases of these elements, in the same method. Most of those were relaxed by a learned potential and then loosely by DFT, which in a few left the potential's cell as it was.", "In our tests the cohesive energies of 22 transition metals missed by 0.4 eV per atom on average, and a compound carries its elements' errors in proportion.", "A label such as O1 counts that element's sites, in the structure's order.", "Our list of phases has no other structure of this formula, so none was compared.", "r²SCAN can choose the wrong magnetic order, or give one to a crystal that really has none."], "caution": "Some of these results are doubtful; see the notes after them.", "structure": {"cell": {"a": 4.545, "c": 9.065}, "sites": [["Ga", "2a", 0, 0, 0], ["Cr", "2a", 0, 0, 0.3329], ["Sn", "2a", 0, 0, 0.6664], ["O", "4c", 0.185, 0.185, 0.1729], ["O", "4c", 0.1961, 0.1961, 0.4871], ["O", "4c", 0.2122, 0.2122, 0.8377]], "relaxed_in": "r²SCAN", "before_relaxation": {"source": "a calculated one from the Alexandria database", "space_group": "P4_2nm", "cell": {"a": 4.625, "c": 9.218}, "sites": [["Ga", "2a", 0, 0, 0], ["Cr", "2a", 0, 0, 0.3331], ["Sn", "2a", 0, 0, 0.667], ["O", "4c", 0.1849, 0.1849, 0.172], ["O", "4c", 0.1958, 0.1958, 0.4884], ["O", "4c", 0.2093, 0.2093, 0.8381]]}}, "values": {"formation_energy_eV_per_atom": -1.823, "energy_above_hull_meV_per_atom": 123, "cohesive_energy_eV_per_atom": 4.78, "band_gap_eV": 0.25, "gap_is_direct": false, "least_direct_gap_eV": 0.66, "density_g_per_cm3": 5.97, "volume_Å3_per_atom": 10.4, "magnetic_order": "antiferromagnetic", "kind_of_order_is_decided_in_this_method": true, "net_moment_μB_per_formula_unit": 0.0, "formation_energy_with_spin_orbit_eV_per_atom": -1.821, "band_gap_with_spin_orbit_eV": 0.25, "dimensions_of_bonding": 3, "is_polar": true, "nearest_neighbours_Å": {"Cr–O": 1.85, "Ga–O": 1.96, "Sn–O": 2.03}, "neighbours": {"Ga": "6 O (2 at 1.96, 2 at 1.97 and 2 at 2.01 Å) [GaO₆ octahedron, angles 74 to 100°]", "Cr": "6 O (2 at 1.85 and 4 at 1.88 Å) [CrO₆ octahedron, angles 79 to 99°]", "Sn": "6 O (2 at 2.03, 2 at 2.06 and 2 at 2.07 Å) [SnO₆ octahedron, angles 76 to 101°]", "O1": "1 Cr at 1.88 Å, 1 Ga at 1.97 Å and 1 Sn at 2.03 Å", "O2": "1 Cr at 1.88 Å, 1 Ga at 1.96 Å and 1 Sn at 2.06 Å", "O3": "1 Cr at 1.85 Å, 1 Ga at 2.01 Å and 1 Sn at 2.07 Å"}, "shortest_distances_of_other_pairs_Å": {"Ga–Cr": 3.02, "Cr–Sn": 3.02, "Ga–Sn": 3.02}, "lowest_mixture_of_other_formulas": [{"formula": "Cr5O12", "space_group": "Pbcn", "share_of_atoms": 0.378, "formation_energy_eV_per_atom": -1.969, "structure_is_from": "the Materials Project"}, {"formula": "SnO2", "space_group": "P4_2/mnm", "share_of_atoms": 0.333, "formation_energy_eV_per_atom": -1.869, "structure_is_from": "the Materials Project"}, {"formula": "Ga2O3", "space_group": "C2/m", "share_of_atoms": 0.278, "formation_energy_eV_per_atom": -2.087, "structure_is_from": "the Materials Project"}, {"formula": "O2", "space_group": "C2/m", "share_of_atoms": 0.011, "formation_energy_eV_per_atom": -0.028, "structure_is_from": "the Materials Project"}], "energy_above_that_mixture_meV_per_atom": 123}, "notes_on_the_results": {"notes": ["In r²SCAN+U the crystal comes out ferromagnetic instead.", "Through its 6 O, Ga shares edges with 1 Cr and 1 Sn, and corners with 4 Cr and 4 Sn. Through its 6 O, Cr shares edges with 1 Ga and 1 Sn, and corners with 4 Ga and 4 Sn. Through its 6 O, Sn shares edges with 1 Ga and 1 Cr, and corners with 4 Ga and 4 Cr.", "The formation energy is relative to α-Ga, antiferromagnetic bcc Cr, grey Sn and O₂ molecules.", "The band gap is indirect, from Γ to M. The least direct gap lies at Γ.", "Without a U, the gap in r²SCAN of a compound with moments on an open d shell can be several times too narrow."]}, "run_times": {"relaxation_and_ground_state": ["The learned potential PET-OMat, first guess at the structure, which DFT may not use (18 atoms): 8 s on 4 vCPUs (AMD EPYC).", "r²SCAN single point, 9 runs (18 atoms): from 13 s (100 k-points, light settings) to 25 s (192 k-points, spin-polarised) on 4 vCPUs (AMD EPYC), summing to 2.9 min.", "r²SCAN single point, 11 runs (spin-polarised): from 10 s (18 atoms, 128 k-points, light settings) to 25 s (36 atoms, 64 k-points, light settings) on 16 vCPUs (AMD EPYC), summing to 2.7 min.", "r²SCAN relaxation (18 atoms, 192 k-points, spin-polarised, 6 steps): 21 s on 16 vCPUs (AMD EPYC).", "r²SCAN single point with band energies, 2 runs (18 atoms, 192 k-points, spin-polarised): 15 s (bands at 8 k-points) and 27 s (bands at 111 k-points) on 16 vCPUs (AMD EPYC).", "r²SCAN single point with band energies (18 atoms, 64 k-points, bands at 14 k-points, spin-polarised): 32 s on 4 vCPUs (AMD EPYC).", "r²SCAN+SOC single point with band energies (18 atoms, 64 k-points, bands at 14 k-points): 21 s on 16 vCPUs (AMD EPYC).", "Together these used 79 vCPU-minutes."]}}